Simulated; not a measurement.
{"formula": "BaNi2Si", "space_group": "Pmmn", "property": "optical response and colour of a metal", "method": {"name": "r²SCAN", "program": "dft", "known_error": "In our tests on 21 metals, its reflectance near 633 nm missed the measured one by 4 percentage points in the median, but by 19 to 28 in copper, TiN and AuAl₂, and in an earlier test by 38 in VN."}, "notes": ["The spectrum is that of independent particles, without local fields or spin–orbit coupling. The free electrons' damping isn't calculated, but taken as 0.1 eV. The transitions between bands are smeared by 0.1 eV, and their lifetimes, which would smooth peaks and dips, are left out.", "A reflectance is a flat surface's at normal incidence, and the colour is that of its mirror reflection in daylight. They and ε are means over polarisations. The film is free-standing and has that mean ε, and the sunlight is AM1.5G. The sphere is far smaller than the wavelength, and a value for a range is a mean over photon energy.", "The lowest plasmon is taken as the first energy at which ε₁ rises through zero with an ε₂ under 2, or under 5 if that zero is sharp. The strongest peak of energy loss can lie far higher. Over 8 eV ε₁ often grazes zero, so the plasmon can be many eV wide, and another zero could have counted. Its energy hasn't been tested against measurement."], "structure": {"origin_choice": 2, "cell": {"a": 4.029, "b": 6.491, "c": 6.04}, "sites": [["Ba", "2a", 0.25, 0.25, 0.1211], ["Ni", "4e", 0.25, 0.0647, 0.5945], ["Si", "2b", 0.25, 0.75, 0.4062]], "relaxed_in": "r²SCAN", "starting_structure": "a calculated one from the Open Quantum Materials Database"}, "values": {"unscreened_plasma_energy_of_free_electrons_eV": 3.63, "least_unscreened_plasma_energy_over_polarisations_eV": 1.45, "polarisation_of_plasmon_and_onset": "along b", "lowest_plasmon_eV": 11.28, "interband_onset_eV": null, "reflectance_percent": {"450 nm": 44, "550 nm": 55, "633 nm": 54, "650 nm": 54}, "permittivity_at_633_nm": {"ε1": -1.3, "ε2": 16}, "interband_ε2": {"0.5 eV": 15, "0.75 eV": 19, "1 eV": 24, "1.25 eV": 23, "1.5 eV": 20, "2 eV": 16, "3 eV": 9.1, "5 eV": 4.7}, "plasmonic_quality_−ε1/ε2_at_633_nm": 0.08, "colour_CIELAB": {"L*": 78, "a*": -3, "b*": 9, "C*": 10}, "sunlight_absorbed_by_an_opaque_piece_percent": 46, "daylight_through_a_10_nm_film_percent": 32, "width_of_hyperbolic_range_eV": 0.13, "absorption_of_a_small_sphere_in_water_um2_per_um3": {"400 to 700 nm": 22, "700 to 1350 nm": 5.0}, "mean_interband_ε2_from_800_to_2500_nm": 21}, "ground_state": {"method": "r²SCAN", "program": "dft", "energy_above_hull_meV_per_atom": 0, "magnetic_order": "none"}, "notes_on_the_results": {"notes": ["The free electrons' plasma energy is 3.63 eV (4.3 along a, 4.4 along b and 1.5 along c). The plasmon is given for light polarised along b, where the crystal conducts best. That polarisation's ε₁ first rises through zero at 3.89 eV, but with an ε₂ of 4.9 that is too damped to count as a plasmon. With such a loss a zero counts only if its width is under a fifth of its energy, and this one's is 1.32 eV. The lowest zero that is sharp, or has little loss, is the plasmon at 11.28 eV.", "Up to 8 eV, the mean ε₂ of the transitions between bands has a local peak of 26 at 1.1 eV. For light polarised along b, the ε₂ of the transitions between bands is already over 1 at 0.3 eV, the lowest energy that is looked at, so no onset is given. A clear window, in which it stays under 1 just above the plasmon, is looked for only where the plasmon lies under 5 eV.", "At 633 nm, by axis, ε is −7.1 + 18i along a, −4.4 + 14i along b and 7.7 + 17i along c. Depending on the polarisation, it reflects 61% along a, 55% along b and 46% along c, a contrast of 15 points.", "The absorption of a small sphere of it in water has no strong, clear peak between 0.5 and 5 eV, but rises to 62 μm² per μm³ by 5 eV. The sphere's plasmon needs ε₁ near −3.5 and a small ε₂.", "From 0.44 eV to 0.57 eV the crystal is hyperbolic: ε₁ is negative for one polarisation and positive for another, and in both larger in size than ε₂. The loss matters least at 0.48 eV, where ε is −39 + 32i along a, −58 + 38i along b and 9.2 + 6.1i along c. Its lower end is set by the positive ε₁, where ε is 6.6 + 6.8i along c. Its upper end is set by the negative ε₁, where ε is −35 + 35i along b."]}, "run_times": {"this_property": ["r²SCAN single point with independent-particle optics (8 atoms, 400 k-points, 76 empty bands): 35 min on 4 vCPUs (AMD EPYC)."]}}